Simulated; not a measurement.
{"formula": "SrGe(BO3)2", "space_group": "R-3", "property": "quasiparticle band gap", "method": {"name": "G₀W₀ from r²SCAN, without phonons or spin–orbit coupling, but for the values that name the coupling", "program": "dft", "known_error": "In our tests on 11 crystals to which it gave over 7 eV, G₀W₀ from r²SCAN missed the measured band gap by 0.45 eV on average and by up to 0.9, and was too wide in all five oxides and too narrow in three of four fluorides."}, "notes": ["For the gap with spin–orbit coupling, each band edge is moved as the coupling moves it in r²SCAN.", "Excitons absorb light below this gap: by some tens of meV in a covalent semiconductor, by up to several tenths of an eV in an oxide, and by 1 to 4 eV where molecular ions or separate groups, such as NO₂⁻ or VO₄³⁻, hold them.", "The DFT code gives the quasiparticle levels, and our own scripts extrapolate them in plane waves and k-points and interpolate them onto a denser mesh of k-points.", "Coordinates of k are in the reciprocal axes of the conventional cell."], "caution": "Some of these results are doubtful; see the notes after them.", "structure": {"cell": {"a": 4.78, "c": 16.407}, "sites": [["Sr", "3a", 0, 0, 0], ["Ge", "3b", 0, 0, 0.5], ["B", "6c", 0, 0, 0.2292], ["O", "18f", 0.02, 0.4158, 0.9008]], "relaxed_in": "r²SCAN", "starting_structure": "a calculated one, made by putting other elements into a structure from the Materials Project or the Crystallography Open Database and relaxing it with the learned potential PET-OMat"}, "values": {"band_gap_eV": 7.77, "gap_type": "indirect", "valence_top_at": "zone-boundary point k = (0.5, 0, 0.5)", "conduction_bottom_at": "Γ", "least_direct_gap_eV": 8.09, "least_direct_gap_at": "Γ", "numerical_error_eV": 0.06, "quasiparticle_weight_at_valence_top": 0.8, "quasiparticle_weight_at_conduction_bottom": 0.85, "gap_between_the_same_states_in_r²SCAN_eV": 5.33, "gap_between_the_same_states_with_bare_exchange_eV": 15.6, "band_gap_with_spin_orbit_eV": 7.77, "least_direct_gap_with_spin_orbit_eV": 8.08}, "ground_state": {"method": "r²SCAN", "program": "dft", "energy_above_hull_meV_per_atom": 14, "band_gap_eV": 5.32, "magnetic_order": "none"}, "notes_on_the_results": {"notes": ["In r²SCAN the conduction-band bottom is at the zone-boundary point k = (0, 0, 1.5), where G₀W₀'s band is too near its own bottom to tell which is lower.", "On 64 k-points, with the screening and the empty bands cut off at 100 eV, G₀W₀'s gap is an unconverged 7.48 eV. Extrapolating the mesh, from 32 and 64 points, changes that by 0.00 eV. Extrapolating the basis, by runs with harder PAW files and cutoffs of up to 400 eV on a coarser mesh, and by a remainder that is fitted to higher cutoffs in small cells, changes it by +0.30 eV. The numerical error is about ±0.06 eV, mostly from the basis.", "Leaving out phonons usually makes so wide a gap wider than the real one, but G₀W₀ itself can fall short here, and the two errors then partly cancel: against measured gaps with the phonons' narrowing removed, G₀W₀ from r²SCAN was 0.3 eV too narrow in MgO and 0.9 in LiF.", "Spin–orbit coupling changes r²SCAN's gap by under 0.02 eV."]}, "run_times": {"this_property": ["G₀W₀@r²SCAN quasiparticle energies with their ground state, 5 runs (10 atoms): from 8 s (4 k-points, 279 bands, 100 eV screening cutoff) to 47 s (4 k-points, 1,063 bands, 260 eV screening cutoff) on 4 vCPUs (Intel Xeon), summing to 2.0 min.", "G₀W₀@r²SCAN quasiparticle energies with their ground state (10 atoms, 4 k-points, 1,999 bands, 400 eV screening cutoff): 52 s on 16 vCPUs (Intel Xeon).", "r²SCAN single point with band energies, 2 runs (10 atoms, 98 k-points): 3 s (bands at 1 k-point) and 4 s (bands at 10 k-points) on 4 vCPUs (AMD EPYC 9R45).", "r²SCAN+SOC single point with band energies (10 atoms, 98 k-points, with a search for the band edges over many further k-points): 7 s on 16 vCPUs (Intel Xeon).", "Together these used 24 vCPU-minutes."]}}